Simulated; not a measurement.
{"formula": "CoIr2", "space_group": "Immm", "property": "orbital make-up of the electronic states", "method": {"name": "r²SCAN, with Löwdin's projections of the states", "program": "our DFT code", "known_error": "In our tests on 61 crystals, our DFT code and VASP agreed within 0.05 eV on a centre and 1 point on a share nine times in ten, but another choice of orbitals often changes a share by 10 to 60% of itself, and typically moves a centre by 0.1 eV, or by 0.3 for an early metal's d and 0.7 for a metal's p."}, "notes": ["Our DFT code projects the states on free atoms' orbitals, made orthogonal by Löwdin's method, and our own script averages over energy, so counts and shares are approximate.", "A shell's centre is the mean energy of the middle 80% of its filled states, over all its element's atoms, and its marks are the means around their 10% and 90% points. Its count includes its share of the bonds, so a formally empty shell has one too.", "Energies are from the Fermi level, and states are counted down to −12 eV. A shell may have gaps between its marks, so its centre is a mean and needn't be a level. Weight in a distant band can pull a mark far out, and the centre too.", "Densities of states are of both spins, and are converged to about 5%, except beside narrow peaks and in dips. Those at the Fermi level are averaged over about 0.1 eV, so beside a steep edge they take in its tail.", "The rest of the states lies in shells that aren't named, such as most elements' outer s, or in no orbital, as between the atoms. Most metals' empty p shells aren't projected on, so their neighbours' counts and shares take in part of that weight.", "These states are calculated without spin–orbit coupling, which would split Ir 5d.", "The remaining notes are on the crystal's structure and ground state.", "r²SCAN puts the magnetic metals Cr, Fe and Co too low in energy beside many of their compounds, so one that has been made can seem unstable, most of all where that element is among its competing phases.", "r²SCAN can give a metal moments that are too large, or that the real one lacks, and can choose the wrong order."], "caution": "The crystal's structure or ground state is in some doubt; see the notes after the results.", "structure": {"cell": {"a": 2.68, "b": 3.721, "c": 7.92}, "sites": [["Co", "2a", 0, 0, 0], ["Ir", "4i", 0, 0, 0.3352]], "relaxed_in": "r²SCAN", "starting_structure": "a calculated one from the Alexandria database"}, "values": {"filled_shells": {"Co 3d": {"electrons_per_atom": 7.7, "centre_eV": -2.49, "lower_mark_eV": -5.1, "upper_mark_eV": -0.6}, "Ir 5d": {"electrons_per_atom": 7.9, "centre_eV": -3.96, "lower_mark_eV": -6.6, "upper_mark_eV": -0.9}}, "states_at_the_fermi_level_per_eV_per_atom": 1.11, "mean_states_per_eV_per_atom_in_ranges_from_the_fermi_level": {"−1.5 to 0 eV": 1.15, "−0.3 to 0 eV": 1.05, "0 to 0.3 eV": 1.03, "0 to 1.5 eV": 1.08}, "shares_at_the_fermi_level_percent": {"Ir 5d": 60, "Co 3d": 35, "the rest": 5}, "states_at_the_fermi_level_per_eV_per_atom_of_its_element": {"Co 3d": 1.16, "Ir 5d": 1.01}}, "ground_state": {"method": "r²SCAN", "program": "our DFT code", "energy_above_hull_meV_per_atom": 47, "magnetic_order": "ferromagnetic", "kind_of_order_is_decided_in_this_method": false}, "notes_on_the_results": {"notes": ["Within 1.5 eV of the Fermi level the density of states, per eV and atom and averaged over about 0.1 eV, is highest (1.43) at −1.30 eV. Within 1.5 eV of the Fermi level it is lowest (0.68) at the upper end of that range.", "The remaining notes are on the crystal's structure and ground state.", "The magnetic order is undecided, since the lowest states are too close to rank with confidence."]}, "run_times": {"this_property": ["Our DFT code, r²SCAN single point with density of states (3 atoms, 14×14×14 k-mesh, 26×26×26 k-mesh for the density of states, spin-polarised): 27 s on 16 vCPUs (AMD EPYC)."]}}